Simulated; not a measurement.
{"property": "core-level binding energies and their shifts (XPS)", "surface": "bare Ru(0001)", "species": "What this step leaves on the surface.", "step": "Further dissociation, on bare Ru(0001): first W(CO)₆ dissociates at its bond to CO; and in this step the fragment gives CO to the face", "equation": "W(CO)₅* → W(CO)₄* + CO*", "notation": "A star marks what is bound to the surface. CO is carbonyl.", "molecules": ["W(CO)₆, hexacarbonyltungsten"], "structure_from": "r²SCAN+rVV10 in our DFT code relaxed it, after a search with a learned potential. Nothing here shows that the step occurs, and the product may have lower forms.", "series": ["Core levels after a step on several surfaces: first W(CO)₆ dissociates at its bond to CO; and in this step the fragment gives CO to the face, changing the surface", "Core levels after a step on bare Ru(0001): first WL₆ dissociates at its bond to L; and in this step the fragment gives L to the face, changing the ligand L", "Core levels after a step on bare Ru(0001): W(CO)₆ loses one CO after another, the first as it arrives from the gas, changing the number of ligands already lost"], "slab": "The slab was cut from the bulk crystal, with 4 atomic layers. The lowest 2 are held at the bulk's places. Here its cell has 64 Ru, W, 6 C and 6 O in all, on 1.01 nm², which makes 0.99 of the added species per nm².", "definition": "A binding energy is the energy that takes one electron out of that atom's core shell, with the other electrons relaxed and the nuclei held, as in the main line of an X-ray photoelectron spectrum (XPS). It counts from the Fermi level. For a shift from a gas, the clean face's work function is added. A shift is this line less the other, so that a positive one is a higher binding energy. Its initial-state part is the change in the depth of the shell's Kohn–Sham level without a hole, and its final-state part is the rest, which is negative where the hole is better screened. Satellites, multiplets and vibrations are left out.", "method": "Plane-wave PAW DFT in VASP 6.6.1, in r²SCAN, RPBE and PBEsol, all on that one structure, with a cutoff of 450 eV, real-space projectors, Gaussian smearing of 0.15 eV, a shifted 3×3 mesh, and the Coulomb kernel cut off across the vacuum. The PAW files are Ru, W_sv_GW, C and O. Each energy is the difference of two self-consistent total energies, with and without the hole (ΔSCF). The hole is spherical and has no spin, and the rest of the core is frozen. The runs have no spin. The electron goes to the Fermi level. Our own classical correction, for a charge and its mirror image with the calculated dipole, takes out the repulsion of the hole's periodic images. Charges are Bader's, from critic2, and count the hole's own. They're only a rough guide to a shift, since a hole makes its atom's basin swell, and the border between two atoms of one element moves easily. So a species' gain of Bader electrons overstates what the hole draws from the slab, most of all where its atom is bonded to the surface. A bond here is a distance within about 0.4 Å of the sum of two covalent radii.", "scale": "The calculation gives only differences, so each functional is made to match one measured line of each element, which no shift depends on: W 4f7/2 at 31.4 eV from the Fermi level in tungsten (as given by the X-Ray Data Booklet); O 1s at 539.9 eV in H2O gas (as given by Ozaki et al., 2016); C 1s at 290.84 eV in CH4 gas (as given by Wang and Chong, 2025); Ru 3d5/2 at 280 eV from the Fermi level in ruthenium (as given by the X-Ray Data Booklet).", "known_errors": "Our lab check was on faces of metals, clean and with atoms or small molecules. r²SCAN missed 19 measured shifts of the substrate's own top atoms by 0.07 eV on average, or 20% of their mean size (RPBE by 0.06 eV and PBEsol by 0.06 eV), and by 0.1 at most, and had the right sign in 15 of the 15 of 0.2 eV or more. It missed 34 binding energies by 0.20 eV on average, or 0.05% (RPBE by 0.26 eV and PBEsol by 0.27 eV), and by 0.7 at most. In a change of those from one species or surface to another it missed by 0.29 eV, or 23% of the changes' mean size. That met our own marks. It had no case like this one, with such a species on this sort of substrate, so these values' errors may be larger. A transition metal's own line in a compound is less sure: r²SCAN missed 6 measured shifts of Ti, Cr, Fe and Co between gases by 0.45 eV on average, or 18% (HSE06 by 0.30 eV). The scale of W is set in a metallic crystal, and carries over to other materials less well. On such scales r²SCAN's binding energies of gases were off from measurements by -0.1 to +0.1 eV for Sn, -1.2 to -0.3 eV for Ti, -1.1 to -0.3 eV for Cr, +0.3 to +0.4 eV for Fe and +0.2 to +0.9 eV for Co (at most 0.3%), and no other element was tested. A distance between such a line and another element's has that error too, and shifts between like compounds should be surer. On the molecules by which we chose the PAW files, r²SCAN's shifts differed on average from those of all-electron PySCF, whose whole core relaxes, by 0.07 eV for W (1%; 4 molecules; 0.03 eV in the final-state part alone), 0.03 eV for O (2%; 8 molecules; 0.05 eV in the final-state part alone), 0.05 eV for C (1%; 10 molecules; 0.03 eV in the final-state part alone) and 0.34 eV for Ru (5%; 3 molecules; 0.07 eV in the final-state part alone). In tests on Al, Cu or Ru, a line moved by 0.02 eV on average and 0.07 at most with the holes twice as far apart, at the same coverage (6 holes, in PBEsol); by 0.01 eV on average and 0.02 at most with a finer k-mesh (6 holes, in PBEsol); by 0.04 eV on average and 0.14 at most with a cutoff of 600 eV and exact projectors (6 holes, in r²SCAN). At the top of a tall species the holes' distance moved one by 0.11 eV. No thicker slab of a metal was tested. No shift of a surface species from a free molecule was checked against measurements, and such a one also has the error of the face's vacuum level. The lines are for this coverage, and include the field of the species in the other cells. In three PBEsol tests outside metals, a quarter of the coverage moved a line by 0.14 to 0.37 eV, or 14 to 27% of the species' change to the vacuum level. A line also depends on its structure: bonds 0.02 Å shorter moved one molecule's Hf 4f by 0.22 eV.", "substrate": {"about": "Its own lines are of a hole in a supercell of 96 atoms of the bulk crystal, at the slab's calculated lattice. The scales' crystals have lattices of their own, so even a pure metal's line can differ a little from the one that sets its scale.", "binding_energy_eV": {"Ru 3d5/2": {"r²SCAN": 279.99, "RPBE": 280.0, "PBEsol": 279.99}}, "clean_face's_work_function_eV": {"r²SCAN": 5.05, "RPBE": 4.87, "PBEsol": 5.17}, "work_function_with_the_species_in_r²SCAN_eV": 5.61}, "lines": [{"line": "W 4f7/2", "atom": "W1", "which_is": "W in C4O4W, bonded to 4 C, and to 4 Ru of the surface", "atoms_like_it_with_itself": 1, "bond_lengths_ang": {"C": [2.01, 2.02, 2.04, 2.05], "surface Ru": [2.57, 2.59, 3.06, 3.28]}, "height_over_the_clean_face's_outermost_heavy_atom_ang": 2.2, "binding_energy_eV": {"r²SCAN": 30.93, "RPBE": 30.95, "PBEsol": 30.92}, "in_r²SCAN": {"bader_charge_without_and_with_the_hole_e": [1.39, 0.95], "species'_gain_of_bader_electrons_with_the_hole": 1.13, "correction_for_the_hole's_images_already_included_eV": 0.0}}, {"line": "O 1s", "atom": "O2", "which_is": "O in C4O4W, bonded to C, and to Ru of the surface", "atoms_like_it_with_itself": 2, "bond_lengths_ang": {"C": [1.23], "surface Ru": [2.2]}, "height_over_the_clean_face's_outermost_heavy_atom_ang": 2.2, "binding_energy_eV": {"r²SCAN": 530.98, "RPBE": 531.0, "PBEsol": 531.13}, "in_r²SCAN": {"bader_charge_without_and_with_the_hole_e": [-1.14, -0.76], "species'_gain_of_bader_electrons_with_the_hole": 0.89, "range_of_the_like_atoms'_initial-state_shifts_from_this_one_eV": [0.0, 0.09], "correction_for_the_hole's_images_already_included_eV": 0.0}}, {"line": "C 1s", "atom": "C3", "which_is": "C in C4O4W, bonded to O and W, and to 2 Ru of the surface", "atoms_like_it_with_itself": 2, "bond_lengths_ang": {"O": [1.23], "W": [2.05], "surface Ru": [2.09, 2.51]}, "height_over_the_clean_face's_outermost_heavy_atom_ang": 1.9, "binding_energy_eV": {"r²SCAN": 285.0, "RPBE": 284.97, "PBEsol": 285.18}, "in_r²SCAN": {"bader_charge_without_and_with_the_hole_e": [0.42, -0.26], "species'_gain_of_bader_electrons_with_the_hole": 1.08, "range_of_the_like_atoms'_initial-state_shifts_from_this_one_eV": [0.0, 0.06], "correction_for_the_hole's_images_already_included_eV": 0.0}}, {"line": "C 1s", "atom": "C4", "which_is": "C in CO, bonded to O, and to Ru of the surface", "atoms_like_it_with_itself": 2, "bond_lengths_ang": {"O": [1.15], "surface Ru": [1.88]}, "height_over_the_clean_face's_outermost_heavy_atom_ang": 2.0, "binding_energy_eV": {"r²SCAN": 285.56, "RPBE": 285.41, "PBEsol": 285.62}, "in_r²SCAN": {"bader_charge_without_and_with_the_hole_e": [0.91, 0.26], "species'_gain_of_bader_electrons_with_the_hole": 1.11, "range_of_the_like_atoms'_initial-state_shifts_from_this_one_eV": [0.0, 0.09], "correction_for_the_hole's_images_already_included_eV": 0.0}}, {"line": "O 1s", "atom": "O5", "which_is": "O in CO, bonded to C", "atoms_like_it_with_itself": 2, "bond_lengths_ang": {"C": [1.15]}, "height_over_the_clean_face's_outermost_heavy_atom_ang": 3.1, "binding_energy_eV": {"r²SCAN": 531.69, "RPBE": 531.66, "PBEsol": 531.75}, "in_r²SCAN": {"bader_charge_without_and_with_the_hole_e": [-1.11, -0.71], "species'_gain_of_bader_electrons_with_the_hole": 1.01, "range_of_the_like_atoms'_initial-state_shifts_from_this_one_eV": [0.0, 0.06], "correction_for_the_hole's_images_already_included_eV": -0.01}}, {"line": "C 1s", "atom": "C6", "which_is": "C in C4O4W, bonded to O and W", "atoms_like_it_with_itself": 2, "bond_lengths_ang": {"O": [1.14], "W": [2.02]}, "height_over_the_clean_face's_outermost_heavy_atom_ang": 3.9, "binding_energy_eV": {"r²SCAN": 285.72, "RPBE": 285.56, "PBEsol": 285.75}, "in_r²SCAN": {"bader_charge_without_and_with_the_hole_e": [0.9, 0.25], "species'_gain_of_bader_electrons_with_the_hole": 0.95, "correction_for_the_hole's_images_already_included_eV": 0.0}}, {"line": "O 1s", "atom": "O7", "which_is": "O in C4O4W, bonded to C", "atoms_like_it_with_itself": 2, "bond_lengths_ang": {"C": [1.14]}, "height_over_the_clean_face's_outermost_heavy_atom_ang": 4.8, "doubt": "The hole draws much of an electron from the slab, although it lies over 4 Å above the surface. That state may be weak in a spectrum, whose main line would then lie higher.", "binding_energy_eV": {"r²SCAN": 532.18, "RPBE": 532.13, "PBEsol": 532.2}, "in_r²SCAN": {"bader_charge_without_and_with_the_hole_e": [-1.11, -0.72], "species'_gain_of_bader_electrons_with_the_hole": 0.92, "range_of_the_like_atoms'_initial-state_shifts_from_this_one_eV": [0.0, 0.13], "correction_for_the_hole's_images_already_included_eV": -0.03}}, {"line": "Ru 3d5/2", "atom": "Ru8", "which_is": "surface Ru bonded to 9 Ru, and to C and W of the species", "atoms_like_it_with_itself": 2, "bond_lengths_ang": {"Ru": "2.63 to 2.75", "species C": [2.09], "species W": [2.59]}, "height_over_the_clean_face's_outermost_heavy_atom_ang": 0.0, "binding_energy_eV": {"r²SCAN": 279.82, "RPBE": 279.83, "PBEsol": 279.83}, "shifts": [{"from": "the substrate's own line", "eV": {"r²SCAN": -0.17, "RPBE": -0.16, "PBEsol": -0.17}, "initial-state_part_in_r²SCAN_eV": -0.22, "final-state_part_in_r²SCAN_eV": 0.05}], "in_r²SCAN": {"bader_charge_without_and_with_the_hole_e": [-0.04, -0.33], "correction_for_the_hole's_images_already_included_eV": 0.0}}, {"line": "Ru 3d5/2", "atom": "Ru9", "which_is": "surface Ru bonded to 9 Ru, and to O and C of the species", "atoms_like_it_with_itself": 2, "bond_lengths_ang": {"Ru": "2.59 to 2.74", "species O": [2.19], "species C": [2.52]}, "height_over_the_clean_face's_outermost_heavy_atom_ang": 0.0, "binding_energy_eV": {"r²SCAN": 279.8, "RPBE": 279.81, "PBEsol": 279.84}, "shifts": [{"from": "the substrate's own line", "eV": {"r²SCAN": -0.19, "RPBE": -0.18, "PBEsol": -0.16}, "initial-state_part_in_r²SCAN_eV": -0.14, "final-state_part_in_r²SCAN_eV": -0.05}], "in_r²SCAN": {"bader_charge_without_and_with_the_hole_e": [0.18, -0.11], "correction_for_the_hole's_images_already_included_eV": 0.0}}, {"line": "Ru 3d5/2", "atom": "Ru10", "which_is": "surface Ru bonded to 9 Ru, and to W of the species", "atoms_like_it_with_itself": 2, "bond_lengths_ang": {"Ru": "2.57 to 2.75", "species W": [3.28]}, "height_over_the_clean_face's_outermost_heavy_atom_ang": 0.0, "binding_energy_eV": {"r²SCAN": 279.56, "RPBE": 279.58, "PBEsol": 279.61}, "shifts": [{"from": "the substrate's own line", "eV": {"r²SCAN": -0.43, "RPBE": -0.41, "PBEsol": -0.38}, "initial-state_part_in_r²SCAN_eV": -0.34, "final-state_part_in_r²SCAN_eV": -0.09}], "in_r²SCAN": {"bader_charge_without_and_with_the_hole_e": [0.03, -0.24], "range_of_the_like_atoms'_initial-state_shifts_from_this_one_eV": [0.0, 0.05], "correction_for_the_hole's_images_already_included_eV": 0.0}}, {"line": "Ru 3d5/2", "atom": "Ru11", "which_is": "surface Ru bonded to 9 Ru, and to C of the species", "atoms_like_it_with_itself": 2, "bond_lengths_ang": {"Ru": "2.65 to 2.78", "species C": [1.88]}, "height_over_the_clean_face's_outermost_heavy_atom_ang": 0.1, "binding_energy_eV": {"r²SCAN": 279.87, "RPBE": 279.87, "PBEsol": 279.85}, "shifts": [{"from": "the substrate's own line", "eV": {"r²SCAN": -0.12, "RPBE": -0.13, "PBEsol": -0.14}, "initial-state_part_in_r²SCAN_eV": -0.26, "final-state_part_in_r²SCAN_eV": 0.14}], "in_r²SCAN": {"bader_charge_without_and_with_the_hole_e": [0.08, -0.22], "correction_for_the_hole's_images_already_included_eV": 0.0}}], "agreement_of_the_functionals": {"shifts_whose_sign_they_agree_on": 4, "shifts_whose_sign_they_disagree_on": 0, "their_mean_span": "0.03 eV, or 12% of the shifts' mean size"}, "clean_face's_top_atoms'_binding_energies_in_r²SCAN_eV": ["Ru bonded to 9 Ru, 0.0 Å deep: 279.65", "Ru bonded to 12 Ru, 2.0 Å deep: 280.16"], "structure": {"about": "In Å, with z along the outward normal. The atoms with lines are numbered, and the rest of the species and the slab's nearest atoms follow.", "cell_ang": [[10.788, 0.0, 0.0], [-5.394, 9.343, 0.0], [0.0, 0.0, 22.0]], "atoms": ["W1 0.00 0.00 0.00", "O2 -2.91 1.32 -0.05", "C3 -1.77 0.97 -0.36", "C4 3.57 3.47 -0.24", "O5 3.72 3.48 0.89", "C6 -0.98 -0.56 1.67", "O7 -1.57 -0.91 2.58", "Ru8 -0.76 1.20 -2.17", "Ru9 -0.72 -3.51 -2.19", "Ru10 -2.13 -1.18 -2.19", "Ru11 3.31 3.49 -2.11", "C 1.52 0.58 1.23", "O 2.37 0.92 1.92", "C -0.01 -1.99 -0.31", "O -0.28 -3.16 -0.07", "C 0.45 3.74 -0.23", "O 0.38 3.85 0.92", "Ru 0.57 3.55 -2.09", "Ru 0.62 -1.18 -2.20", "Ru -3.48 1.20 -2.18", "Ru -2.11 -2.72 -4.25", "Ru -3.45 -0.38 -4.26", "Ru -0.76 -5.06 -4.26", "Ru 0.59 -2.73 -4.30", "Ru -0.77 -0.38 -4.28", "Ru 0.61 1.96 -4.28", "Ru -2.11 1.96 -4.30", "Ru 1.88 1.11 -2.14", "Ru -3.46 -3.46 -2.22", "Ru 3.28 1.94 -4.28", "Ru -4.81 -1.18 -2.22", "Ru 0.62 -5.83 -2.23", "Ru 1.94 4.30 -4.28", "Ru 1.97 -3.51 -2.24", "Ru 4.62 1.15 -2.21", "Ru -2.12 3.54 -2.24", "Ru -6.15 -3.47 -2.22"]}, "run_times": ["the ground state of a slab in VASP, in PBEsol and then RPBE and then r²SCAN (77 atoms): 1,449 s on 16 vCPUs (AMD EPYC).", "a core hole of a slab in VASP, in PBEsol and then RPBE and then r²SCAN, 11 runs (77 atoms): 1,326 to 3,111 s each on 16 vCPUs (AMD EPYC)."]}